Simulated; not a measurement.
{"material": "amorphous Sr₀.₆Hf₀.₄O₁.₄ on GaN", "family": "amorphous insulators on GaN and silicon carbide", "design": {"channel": "GaN", "host": "Sr", "guest": "Hf", "share": 0.4, "nitrogen": 0}, "what": "one periodic stack of amorphous Sr₀.₆Hf₀.₄O₁.₄ and GaN(0001), with two interfaces", "formula": "Ga120Hf18Sr27H18N120O72", "method": "Quenched from the melt with the learned potential PET-MAD, and partly relaxed in r²SCAN with the channel's inner planes held. The barriers use this stack's line-up, HSE06 edges for the channel, and dielectric-dependent PBE0 edges for the vibrating glass. The channel is two mirrored halves, whose backs are capped with hydrogen and face each other across a gap.", "check_against_measurements": {"summary": "Barriers for holes were compared with 18 photoemission values from three groups, mostly of simple oxides on GaN. A change of insulator within one group's values was 0.63 eV off, against 1.03 eV for predicting no change, but among the metal oxides alone it was hardly better than predicting no change. Barriers for electrons failed the same check (1.6 eV off, no better than no change), and oxynitrides, the interface's own dipole and the other properties are unchecked.", "properties": {"barrier for holes": {"bar": "missed, with an error in a change of 0.63 eV, where 0.5 was allowed and predicting no change gives 1.03", "least_change_taken_as_resolved": "0.65 eV"}}, "failed": {"barrier for electrons": "an error in a change of 1.63 eV, against a bar of 0.50 and 1.60 for predicting no change"}}, "known_limit": "Against 12 measured cases on GaN and SiC, ten of this method's conduction edges were within about 0.8 eV, as often high as low. MgO's was about 3 eV too low, and that of an oxide of Al and Ti 1.5 eV too high. So a change in the barrier for electrons between insulators was no better than predicting none.", "caveats": ["By our own rule, a cell is partly crystallised if its cations' strongest Bragg peak is over half a perfect crystal's. Glassy ones have 0.15 to 0.4 of it, and some lie between.", "The hybrid's gaps of these glasses can miss those of real films by about 2 eV either way. Silica's is 9.9 eV against a measured 8.9 (Afanas'ev and Stesmans, 2000), and MgO's barriers on GaN are 2.3 eV for holes and 0.1 for electrons, against a measured 1.2 and 2.8 (Supardan and colleagues, 2019)."], "quench_ps": 13.8, "partly_crystallised": false, "strongest_bragg_peak_of_the_cations": 0.252, "barriers_ev": {"electrons": 1.931, "holes": 0.485}, "r2scan_gap_at_one_k_point_ev": 1.393, "largest_force_left_ev_angstrom": 0.117, "structure_from_learned_potential": {"lattice_angstrom": [[9.567, 5.524, 0.0], [-9.567, 5.524, 0.0], [0.0, 0.0, 49.75]], "sites_fractional": [["Ga", 0.9913, 0.4946, 0.5649], ["Ga", 0.1649, 0.8291, 0.5689], ["Ga", 0.996, 0.0008, 0.5675], ["Ga", 0.1708, 0.3438, 0.5674], ["Ga", 0.3351, 0.6747, 0.5663], ["Ga", 0.3314, 0.1689, 0.5663], ["Ga", 0.5031, 0.5011, 0.5629], ["Ga", 0.6679, 0.8408, 0.5626], ["Ga", 0.5013, 0.9996, 0.5568], ["Ga", 0.6611, 0.3273, 0.5624], ["Ga", 0.8312, 0.6676, 0.5552], ["Ga", 0.8417, 0.1681, 0.5634], ["N", 0.1607, 0.6643, 0.5527], ["N", 0.3311, 0.9995, 0.5532], ["N", 0.1647, 0.1683, 0.5537], ["N", 0.3385, 0.5077, 0.552], ["N", 0.4989, 0.8336, 0.5491], ["N", 0.4962, 0.33, 0.5505], ["N", 0.6661, 0.6715, 0.5498], ["N", 0.8376, 0.0022, 0.5501], ["N", 0.6711, 0.1659, 0.5501], ["N", 0.8262, 0.4968, 0.5502], ["N", 0.0018, 0.8359, 0.5524], ["N", 0.0035, 0.3371, 0.5509], ["Ga", 0.1662, 0.6665, 0.5132], ["Ga", 0.3307, 0.0001, 0.5121], ["Ga", 0.1659, 0.1677, 0.5135], ["Ga", 0.3329, 0.5009, 0.5127], ["Ga", 0.4991, 0.8311, 0.5105], ["Ga", 0.4986, 0.3324, 0.5116], ["Ga", 0.6643, 0.667, 0.5104], ["Ga", 0.8348, 0.0007, 0.5116], ["Ga", 0.6692, 0.1675, 0.5106], ["Ga", 0.8334, 0.4978, 0.5106], ["Ga", 0.0036, 0.8372, 0.5119], ["Ga", 0.0018, 0.3343, 0.5121], ["N", 0.0, 0.5, 0.4989], ["N", 0.1667, 0.8333, 0.4989], ["N", 0.0, 0.0, 0.4989], ["N", 0.1667, 0.3333, 0.4989], ["N", 0.3333, 0.6667, 0.4989], ["N", 0.3333, 0.1667, 0.4989], ["N", 0.5, 0.5, 0.4989], ["N", 0.6667, 0.8333, 0.4989], ["N", 0.5, 0.0, 0.4989], ["N", 0.6667, 0.3333, 0.4989], ["N", 0.8333, 0.6667, 0.4989], ["N", 0.8333, 0.1667, 0.4989], ["Ga", 0.0, 0.5, 0.4596], ["Ga", 0.1667, 0.8333, 0.4596], ["Ga", 0.0, 0.0, 0.4596], ["Ga", 0.1667, 0.3333, 0.4596], ["Ga", 0.3333, 0.6667, 0.4596], ["Ga", 0.3333, 0.1667, 0.4596], ["Ga", 0.5, 0.5, 0.4596], ["Ga", 0.6667, 0.8333, 0.4596], ["Ga", 0.5, 0.0, 0.4596], ["Ga", 0.6667, 0.3333, 0.4596], ["Ga", 0.8333, 0.6667, 0.4596], ["Ga", 0.8333, 0.1667, 0.4596], ["N", 0.1667, 0.6667, 0.4467], ["N", 0.3333, 1.0, 0.4467], ["N", 0.1667, 0.1667, 0.4467], ["N", 0.3333, 0.5, 0.4467], ["N", 0.5, 0.8333, 0.4467], ["N", 0.5, 0.3333, 0.4467], ["N", 0.6667, 0.6667, 0.4467], ["N", 0.8333, 1.0, 0.4467], ["N", 0.6667, 0.1667, 0.4467], ["N", 0.8333, 0.5, 0.4467], ["N", 0.0, 0.8333, 0.4467], ["N", 1.0, 0.3333, 0.4467], ["Ga", 0.1667, 0.6667, 0.4074], ["Ga", 0.3333, 1.0, 0.4074], ["Ga", 0.1667, 0.1667, 0.4074], ["Ga", 0.3333, 0.5, 0.4074], ["Ga", 0.5, 0.8333, 0.4074], ["Ga", 0.5, 0.3333, 0.4074], ["Ga", 0.6667, 0.6667, 0.4074], ["Ga", 0.8333, 1.0, 0.4074], ["Ga", 0.6667, 0.1667, 0.4074], ["Ga", 0.8333, 0.5, 0.4074], ["Ga", 0.0, 0.8333, 0.4074], ["Ga", 1.0, 0.3333, 0.4074], ["N", 0.0, 0.5, 0.3945], ["N", 0.1667, 0.8333, 0.3945], ["N", 0.0, 0.0, 0.3945], ["N", 0.1667, 0.3333, 0.3945], ["N", 0.3333, 0.6667, 0.3945], ["N", 0.3333, 0.1667, 0.3945], ["N", 0.5, 0.5, 0.3945], ["N", 0.6667, 0.8333, 0.3945], ["N", 0.5, 0.0, 0.3945], ["N", 0.6667, 0.3333, 0.3945], ["N", 0.8333, 0.6667, 0.3945], ["N", 0.8333, 0.1667, 0.3945], ["Ga", 0.0, 0.5, 0.3552], ["Ga", 0.1667, 0.8333, 0.3552], ["Ga", 0.0, 0.0, 0.3552], ["Ga", 0.1667, 0.3333, 0.3552], ["Ga", 0.3333, 0.6667, 0.3552], ["Ga", 0.3333, 0.1667, 0.3552], ["Ga", 0.5, 0.5, 0.3552], ["Ga", 0.6667, 0.8333, 0.3552], ["Ga", 0.5, 0.0, 0.3552], ["Ga", 0.6667, 0.3333, 0.3552], ["Ga", 0.8333, 0.6667, 0.3552], ["Ga", 0.8333, 0.1667, 0.3552], ["N", 0.1667, 0.6667, 0.3423], ["N", 0.3333, 1.0, 0.3423], ["N", 0.1667, 0.1667, 0.3423], ["N", 0.3333, 0.5, 0.3423], ["N", 0.5, 0.8333, 0.3423], ["N", 0.5, 0.3333, 0.3423], ["N", 0.6667, 0.6667, 0.3423], ["N", 0.8333, 1.0, 0.3423], ["N", 0.6667, 0.1667, 0.3423], ["N", 0.8333, 0.5, 0.3423], ["N", 0.0, 0.8333, 0.3423], ["N", 1.0, 0.3333, 0.3423], ["H", 0.3333, 1.0, 0.3218], ["H", 0.1667, 0.1667, 0.3218], ["H", 0.3333, 0.5, 0.3218], ["H", 0.5, 0.8333, 0.3218], ["H", 0.6667, 0.6667, 0.3218], ["H", 0.6667, 0.1667, 0.3218], ["H", 0.8333, 0.5, 0.3218], ["H", 0.0, 0.8333, 0.3218], ["H", 1.0, 0.3333, 0.3218], ["Ga", 0.9996, 0.5003, 0.9994], ["Ga", 0.1673, 0.8319, 0.9989], ["Ga", 0.0054, 0.0031, 0.999], ["Ga", 0.1751, 0.3366, 0.0019], ["Ga", 0.3389, 0.6683, 0.9989], ["Ga", 0.3338, 0.1669, 0.9987], ["Ga", 0.5015, 0.4992, 0.0005], ["Ga", 0.6691, 0.8305, 0.9993], ["Ga", 0.5051, 0.999, 0.998], ["Ga", 0.6676, 0.3369, 0.9994], ["Ga", 0.834, 0.6647, 0.0035], ["Ga", 0.8364, 0.1665, 0.0079], ["N", 0.1689, 0.6659, 0.012], ["N", 0.3369, 0.9996, 0.0107], ["N", 0.1701, 0.1663, 0.0136], ["N", 0.3398, 0.5053, 0.0138], ["N", 0.5056, 0.8354, 0.0126], ["N", 0.4993, 0.3309, 0.013], ["N", 0.6672, 0.6667, 0.0138], ["N", 0.8349, 0.9978, 0.0127], ["N", 0.6686, 0.1683, 0.0125], ["N", 0.8342, 0.4965, 0.0139], ["N", 0.0031, 0.8358, 0.0129], ["N", 0.0035, 0.3354, 0.013], ["Ga", 0.1677, 0.6671, 0.0516], ["Ga", 0.3338, 0.0001, 0.0511], ["Ga", 0.1677, 0.1663, 0.0523], ["Ga", 0.3352, 0.5019, 0.0525], ["Ga", 0.5006, 0.8335, 0.0517], ["Ga", 0.4993, 0.3328, 0.052], ["Ga", 0.6658, 0.6664, 0.0526], ["Ga", 0.8334, 0.997, 0.0529], ["Ga", 0.6643, 0.1667, 0.0526], ["Ga", 0.8333, 0.4987, 0.0527], ["Ga", 0.0015, 0.8343, 0.0522], ["Ga", 0.0026, 0.3361, 0.0531], ["N", 0.0, 0.5, 0.0651], ["N", 0.1667, 0.8333, 0.0651], ["N", 0.0, 0.0, 0.0651], ["N", 0.1667, 0.3333, 0.0651], ["N", 0.3333, 0.6667, 0.0651], ["N", 0.3333, 0.1667, 0.0651], ["N", 0.5, 0.5, 0.0651], ["N", 0.6667, 0.8333, 0.0651], ["N", 0.5, 0.0, 0.0651], ["N", 0.6667, 0.3333, 0.0651], ["N", 0.8333, 0.6667, 0.0651], ["N", 0.8333, 0.1667, 0.0651], ["Ga", 0.0, 0.5, 0.1044], ["Ga", 0.1667, 0.8333, 0.1044], ["Ga", 0.0, 0.0, 0.1044], ["Ga", 0.1667, 0.3333, 0.1044], ["Ga", 0.3333, 0.6667, 0.1044], ["Ga", 0.3333, 0.1667, 0.1044], ["Ga", 0.5, 0.5, 0.1044], ["Ga", 0.6667, 0.8333, 0.1044], ["Ga", 0.5, 0.0, 0.1044], ["Ga", 0.6667, 0.3333, 0.1044], ["Ga", 0.8333, 0.6667, 0.1044], ["Ga", 0.8333, 0.1667, 0.1044], ["N", 0.1667, 0.6667, 0.1173], ["N", 0.3333, 1.0, 0.1173], ["N", 0.1667, 0.1667, 0.1173], ["N", 0.3333, 0.5, 0.1173], ["N", 0.5, 0.8333, 0.1173], ["N", 0.5, 0.3333, 0.1173], ["N", 0.6667, 0.6667, 0.1173], ["N", 0.8333, 1.0, 0.1173], ["N", 0.6667, 0.1667, 0.1173], ["N", 0.8333, 0.5, 0.1173], ["N", 0.0, 0.8333, 0.1173], ["N", 1.0, 0.3333, 0.1173], ["Ga", 0.1667, 0.6667, 0.1566], ["Ga", 0.3333, 1.0, 0.1566], ["Ga", 0.1667, 0.1667, 0.1566], ["Ga", 0.3333, 0.5, 0.1566], ["Ga", 0.5, 0.8333, 0.1566], ["Ga", 0.5, 0.3333, 0.1566], ["Ga", 0.6667, 0.6667, 0.1566], ["Ga", 0.8333, 1.0, 0.1566], ["Ga", 0.6667, 0.1667, 0.1566], ["Ga", 0.8333, 0.5, 0.1566], ["Ga", 0.0, 0.8333, 0.1566], ["Ga", 1.0, 0.3333, 0.1566], ["N", 0.0, 0.5, 0.1695], ["N", 0.1667, 0.8333, 0.1695], ["N", 0.0, 0.0, 0.1695], ["N", 0.1667, 0.3333, 0.1695], ["N", 0.3333, 0.6667, 0.1695], ["N", 0.3333, 0.1667, 0.1695], ["N", 0.5, 0.5, 0.1695], ["N", 0.6667, 0.8333, 0.1695], ["N", 0.5, 0.0, 0.1695], ["N", 0.6667, 0.3333, 0.1695], ["N", 0.8333, 0.6667, 0.1695], ["N", 0.8333, 0.1667, 0.1695], ["Ga", 0.0, 0.5, 0.2088], ["Ga", 0.1667, 0.8333, 0.2088], ["Ga", 0.0, 0.0, 0.2088], ["Ga", 0.1667, 0.3333, 0.2088], ["Ga", 0.3333, 0.6667, 0.2088], ["Ga", 0.3333, 0.1667, 0.2088], ["Ga", 0.5, 0.5, 0.2088], ["Ga", 0.6667, 0.8333, 0.2088], ["Ga", 0.5, 0.0, 0.2088], ["Ga", 0.6667, 0.3333, 0.2088], ["Ga", 0.8333, 0.6667, 0.2088], ["Ga", 0.8333, 0.1667, 0.2088], ["N", 0.1667, 0.6667, 0.2217], ["N", 0.3333, 1.0, 0.2217], ["N", 0.1667, 0.1667, 0.2217], ["N", 0.3333, 0.5, 0.2217], ["N", 0.5, 0.8333, 0.2217], ["N", 0.5, 0.3333, 0.2217], ["N", 0.6667, 0.6667, 0.2217], ["N", 0.8333, 1.0, 0.2217], ["N", 0.6667, 0.1667, 0.2217], ["N", 0.8333, 0.5, 0.2217], ["N", 0.0, 0.8333, 0.2217], ["N", 1.0, 0.3333, 0.2217], ["H", 0.3333, 1.0, 0.2422], ["H", 0.1667, 0.1667, 0.2422], ["H", 0.3333, 0.5, 0.2422], ["H", 0.5, 0.8333, 0.2422], ["H", 0.6667, 0.6667, 0.2422], ["H", 0.6667, 0.1667, 0.2422], ["H", 0.8333, 0.5, 0.2422], ["H", 0.0, 0.8333, 0.2422], ["H", 1.0, 0.3333, 0.2422], ["O", 0.6332, 0.2751, 0.5986], ["Sr", 0.6987, 0.5012, 0.7384], ["O", 0.5965, 0.658, 0.862], ["O", 0.3806, 0.8091, 0.9102], ["O", 0.3709, 0.9456, 0.6833], ["O", 0.3222, 0.5988, 0.6601], ["O", 0.9642, 0.0998, 0.8405], ["O", 0.7242, 0.4231, 0.643], ["O", 0.0067, 0.4909, 0.7079], ["O", 0.7011, 0.7211, 0.7464], ["O", 0.4607, 0.2125, 0.6553], ["O", 0.6742, 0.985, 0.9138], ["O", 0.0384, 0.9548, 0.7198], ["Hf", 0.1555, 0.1975, 0.9402], ["Sr", 0.2947, 0.9754, 0.9244], ["Sr", 0.3332, 0.2128, 0.7978], ["O", 0.3201, 0.1653, 0.7513], ["O", 0.6641, 0.8613, 0.5979], ["Sr", 0.575, 0.8563, 0.8729], ["O", 0.15, 0.8313, 0.605], ["O", 0.2017, 0.3554, 0.9666], ["Sr", 0.1776, 0.4967, 0.9342], ["O", 0.4462, 0.3844, 0.859], ["O", 0.3626, 0.6865, 0.9626], ["Sr", 0.919, 0.7325, 0.6255], ["Sr", 0.1529, 0.8938, 0.758], ["Hf", 0.7963, 0.287, 0.6232], ["Sr", 0.9137, 0.0254, 0.7488], ["Sr", 0.5105, 0.6654, 0.6254], ["O", 0.6505, 0.3214, 0.9628], ["O", 0.9142, 0.5762, 0.759], ["Hf", 0.4541, 0.5116, 0.8907], ["Hf", 0.9343, 0.9425, 0.8183], ["O", 0.7846, 0.7211, 0.8187], ["Hf", 0.2349, 0.8919, 0.8392], ["O", 0.935, 0.0802, 0.6576], ["O", 0.1895, 0.8177, 0.8023], ["Sr", 0.1489, 0.5599, 0.6256], ["O", 0.5793, 0.5025, 0.7945], ["Hf", 0.5235, 0.3433, 0.6213], ["O", 0.3529, 0.7265, 0.6012], ["Sr", 0.555, 0.2462, 0.8673], ["O", 0.0037, 0.2283, 0.9258], ["Hf", 0.5178, 0.836, 0.9388], ["O", 0.2612, 0.381, 0.8002], ["O", 0.0923, 0.6397, 0.8496], ["Sr", 0.0259, 0.2668, 0.7994], ["Hf", 0.5905, 0.3845, 0.6788], ["O", 0.3294, 0.1746, 0.9606], ["Sr", 0.3054, 0.3936, 0.7506], ["O", 0.2198, 0.7015, 0.7441], ["Sr", 0.2824, 0.6311, 0.81], ["Sr", 0.2734, 0.1137, 0.7037], ["O", 0.9323, 0.4635, 0.6001], ["Sr", 0.6167, 0.0731, 0.6854], ["O", 0.7389, 0.4689, 0.8465], ["O", 0.471, 0.3929, 0.7075], ["O", 0.6142, 0.487, 0.9129], ["O", 0.8255, 0.6449, 0.9669], ["Hf", 0.2258, 0.6951, 0.8809], ["O", 0.9692, 0.9867, 0.6044], ["O", 0.2964, 0.5504, 0.8853], ["O", 0.3481, 0.1868, 0.6038], ["Sr", 0.1516, 0.1964, 0.632], ["Hf", 0.5009, 0.3198, 0.9389], ["O", 0.0479, 0.8923, 0.8435], ["Hf", 0.362, 0.4749, 0.6828], ["O", 0.5554, 0.5056, 0.5982], ["O", 0.0148, 0.0332, 0.9632], ["O", 0.0457, 0.3157, 0.7471], ["O", 0.5579, 0.6926, 0.9157], ["Hf", 0.6139, 0.5333, 0.8347], ["O", 0.5304, 0.4958, 0.9637], ["Sr", 0.9445, 0.6032, 0.8087], ["O", 0.0381, 0.6639, 0.6593], ["Hf", 0.8937, 0.4969, 0.6778], ["O", 0.6741, 0.082, 0.6382], ["O", 0.7493, 0.8048, 0.6449], ["O", 0.4927, 0.4655, 0.6528], ["O", 0.7825, 0.9265, 0.7913], ["Sr", 0.7435, 0.201, 0.9361], ["Hf", 0.6595, 0.7185, 0.7842], ["Sr", 0.3727, 0.9689, 0.6319], ["O", 0.1306, 0.0618, 0.9104], ["O", 0.0702, 0.0334, 0.7896], ["Hf", 0.9867, 0.6651, 0.9432], ["O", 0.538, 0.9992, 0.9616], ["Hf", 0.0521, 0.5171, 0.7501], ["O", 0.987, 0.5025, 0.9622], ["Sr", 0.178, 0.1509, 0.8664], ["O", 0.9267, 0.3594, 0.6551], ["O", 0.1885, 0.3797, 0.603], ["Sr", 0.9272, 0.6897, 0.8744], ["Sr", 0.2336, 0.706, 0.6931], ["O", 0.1452, 0.818, 0.9614], ["O", 0.338, 0.3468, 0.9171], ["O", 0.7671, 0.5769, 0.69], ["Sr", 0.9746, 0.2435, 0.6949], ["O", 0.8706, 0.7331, 0.9197], ["O", 0.5234, 0.1927, 0.9137], ["Sr", 0.8797, 0.9667, 0.9213], ["O", 0.4824, 0.7106, 0.7819], ["O", 0.0609, 0.6181, 0.9097], ["Hf", 0.8042, 0.989, 0.6268], ["O", 0.2049, 0.8687, 0.8813], ["Sr", 0.5049, 0.7936, 0.737], ["Hf", 0.6807, 0.6474, 0.9407], ["O", 0.6799, 0.8157, 0.9614], ["O", 0.2019, 0.2883, 0.6818], ["O", 0.7325, 0.9846, 0.7143], ["O", 0.7038, 0.3135, 0.6972], ["O", 0.3568, 0.0987, 0.8392], ["O", 0.8588, 0.1748, 0.6002], ["Sr", 0.829, 0.843, 0.6918], ["O", 0.3659, 0.5771, 0.7156], ["O", 0.3702, 0.8127, 0.8495], ["O", 0.0576, 0.4886, 0.7904]]}, "structure_after_r2scan": {"lattice_angstrom": [[9.567, 5.524, 0.0], [-9.567, 5.524, 0.0], [0.0, 0.0, 49.75]], "sites_fractional": [["Ga", 0.9895, 0.4936, 0.5648], ["Ga", 0.1619, 0.8272, 0.5687], ["Ga", 0.9949, 0.0009, 0.5674], ["Ga", 0.1698, 0.3441, 0.5674], ["Ga", 0.3335, 0.6743, 0.5661], ["Ga", 0.3302, 0.1685, 0.5664], ["Ga", 0.5027, 0.5005, 0.5631], ["Ga", 0.6667, 0.8407, 0.5627], ["Ga", 0.5003, 0.9985, 0.5579], ["Ga", 0.6599, 0.3264, 0.5627], ["Ga", 0.8303, 0.6668, 0.5556], ["Ga", 0.8405, 0.1677, 0.5636], ["N", 0.159, 0.6631, 0.5524], ["N", 0.33, 0.9987, 0.5533], ["N", 0.164, 0.1685, 0.5535], ["N", 0.3383, 0.5074, 0.552], ["N", 0.4977, 0.833, 0.5491], ["N", 0.4957, 0.3296, 0.5505], ["N", 0.6655, 0.6713, 0.5499], ["N", 0.8364, 0.0021, 0.5501], ["N", 0.6699, 0.1651, 0.5503], ["N", 0.8247, 0.4959, 0.5501], ["N", 0.0004, 0.8359, 0.5522], ["N", 0.0022, 0.3365, 0.5508], ["Ga", 0.1658, 0.6663, 0.5132], ["Ga", 0.331, 0.0001, 0.5125], ["Ga", 0.1658, 0.1678, 0.5136], ["Ga", 0.3328, 0.5008, 0.5129], ["Ga", 0.499, 0.8314, 0.5107], ["Ga", 0.4985, 0.3324, 0.5118], ["Ga", 0.6642, 0.6671, 0.5107], ["Ga", 0.8348, 0.0008, 0.5118], ["Ga", 0.6687, 0.167, 0.511], ["Ga", 0.8331, 0.4977, 0.5108], ["Ga", 0.0032, 0.8372, 0.5121], ["Ga", 0.0016, 0.334, 0.5122], ["N", 0.0, 0.5, 0.4989], ["N", 0.1667, 0.8333, 0.4989], ["N", 0.0, 0.0, 0.4989], ["N", 0.1667, 0.3333, 0.4989], ["N", 0.3333, 0.6667, 0.4989], ["N", 0.3333, 0.1667, 0.4989], ["N", 0.5, 0.5, 0.4989], ["N", 0.6667, 0.8333, 0.4989], ["N", 0.5, 0.0, 0.4989], ["N", 0.6667, 0.3333, 0.4989], ["N", 0.8333, 0.6667, 0.4989], ["N", 0.8333, 0.1667, 0.4989], ["Ga", 0.0, 0.5, 0.4596], ["Ga", 0.1667, 0.8333, 0.4596], ["Ga", 0.0, 0.0, 0.4596], ["Ga", 0.1667, 0.3333, 0.4596], ["Ga", 0.3333, 0.6667, 0.4596], ["Ga", 0.3333, 0.1667, 0.4596], ["Ga", 0.5, 0.5, 0.4596], ["Ga", 0.6667, 0.8333, 0.4596], ["Ga", 0.5, 0.0, 0.4596], ["Ga", 0.6667, 0.3333, 0.4596], ["Ga", 0.8333, 0.6667, 0.4596], ["Ga", 0.8333, 0.1667, 0.4596], ["N", 0.1667, 0.6667, 0.4467], ["N", 0.3333, 1.0, 0.4467], ["N", 0.1667, 0.1667, 0.4467], ["N", 0.3333, 0.5, 0.4467], ["N", 0.5, 0.8333, 0.4467], ["N", 0.5, 0.3333, 0.4467], ["N", 0.6667, 0.6667, 0.4467], ["N", 0.8333, 1.0, 0.4467], ["N", 0.6667, 0.1667, 0.4467], ["N", 0.8333, 0.5, 0.4467], ["N", 0.0, 0.8333, 0.4467], ["N", 1.0, 0.3333, 0.4467], ["Ga", 0.1667, 0.6667, 0.4074], ["Ga", 0.3333, 1.0, 0.4074], ["Ga", 0.1667, 0.1667, 0.4074], ["Ga", 0.3333, 0.5, 0.4074], ["Ga", 0.5, 0.8333, 0.4074], ["Ga", 0.5, 0.3333, 0.4074], ["Ga", 0.6667, 0.6667, 0.4074], ["Ga", 0.8333, 1.0, 0.4074], ["Ga", 0.6667, 0.1667, 0.4074], ["Ga", 0.8333, 0.5, 0.4074], ["Ga", 0.0, 0.8333, 0.4074], ["Ga", 1.0, 0.3333, 0.4074], ["N", 0.0, 0.5, 0.3945], ["N", 0.1667, 0.8333, 0.3945], ["N", 0.0, 0.0, 0.3945], ["N", 0.1667, 0.3333, 0.3945], ["N", 0.3333, 0.6667, 0.3945], ["N", 0.3333, 0.1667, 0.3945], ["N", 0.5, 0.5, 0.3945], ["N", 0.6667, 0.8333, 0.3945], ["N", 0.5, 0.0, 0.3945], ["N", 0.6667, 0.3333, 0.3945], ["N", 0.8333, 0.6667, 0.3945], ["N", 0.8333, 0.1667, 0.3945], ["Ga", 0.0, 0.5, 0.3552], ["Ga", 0.1667, 0.8333, 0.3552], ["Ga", 0.0, 0.0, 0.3552], ["Ga", 0.1667, 0.3333, 0.3552], ["Ga", 0.3333, 0.6667, 0.3552], ["Ga", 0.3333, 0.1667, 0.3552], ["Ga", 0.5, 0.5, 0.3552], ["Ga", 0.6667, 0.8333, 0.3552], ["Ga", 0.5, 0.0, 0.3552], ["Ga", 0.6667, 0.3333, 0.3552], ["Ga", 0.8333, 0.6667, 0.3552], ["Ga", 0.8333, 0.1667, 0.3552], ["N", 0.1667, 0.6667, 0.3423], ["N", 0.3333, 1.0, 0.3423], ["N", 0.1667, 0.1667, 0.3423], ["N", 0.3333, 0.5, 0.3423], ["N", 0.5, 0.8333, 0.3423], ["N", 0.5, 0.3333, 0.3423], ["N", 0.6667, 0.6667, 0.3423], ["N", 0.8333, 1.0, 0.3423], ["N", 0.6667, 0.1667, 0.3423], ["N", 0.8333, 0.5, 0.3423], ["N", 0.0, 0.8333, 0.3423], ["N", 1.0, 0.3333, 0.3423], ["H", 0.3333, 1.0, 0.3218], ["H", 0.1667, 0.1667, 0.3218], ["H", 0.3333, 0.5, 0.3218], ["H", 0.5, 0.8333, 0.3218], ["H", 0.6667, 0.6667, 0.3218], ["H", 0.6667, 0.1667, 0.3218], ["H", 0.8333, 0.5, 0.3218], ["H", 0.0, 0.8333, 0.3218], ["H", 1.0, 0.3333, 0.3218], ["Ga", 0.9981, 0.4995, 0.9993], ["Ga", 0.1656, 0.8308, 0.9986], ["Ga", 0.0035, 0.0019, 0.9989], ["Ga", 0.1736, 0.3355, 0.0016], ["Ga", 0.3369, 0.6671, 0.9989], ["Ga", 0.3321, 0.1657, 0.9984], ["Ga", 0.4998, 0.4975, 0.0001], ["Ga", 0.6672, 0.829, 0.9991], ["Ga", 0.5034, 0.9978, 0.9979], ["Ga", 0.6659, 0.3357, 0.9989], ["Ga", 0.8321, 0.6633, 0.0032], ["Ga", 0.8352, 0.1656, 0.0076], ["N", 0.1674, 0.6653, 0.0121], ["N", 0.3352, 0.9984, 0.0108], ["N", 0.1688, 0.1654, 0.0135], ["N", 0.3387, 0.5041, 0.0137], ["N", 0.5043, 0.8345, 0.0126], ["N", 0.4982, 0.3298, 0.0129], ["N", 0.6656, 0.6654, 0.0137], ["N", 0.8332, 0.9966, 0.0128], ["N", 0.6672, 0.1673, 0.0124], ["N", 0.8324, 0.4953, 0.0139], ["N", 0.0015, 0.8344, 0.0128], ["N", 0.0025, 0.3347, 0.013], ["Ga", 0.1674, 0.667, 0.0514], ["Ga", 0.3334, 0.9999, 0.0509], ["Ga", 0.1676, 0.1662, 0.0521], ["Ga", 0.3352, 0.5018, 0.0522], ["Ga", 0.5004, 0.8333, 0.0515], ["Ga", 0.4991, 0.3328, 0.0518], ["Ga", 0.6656, 0.6662, 0.0524], ["Ga", 0.8332, 0.9968, 0.0526], ["Ga", 0.6641, 0.1667, 0.0524], ["Ga", 0.833, 0.4986, 0.0525], ["Ga", 0.0012, 0.8341, 0.0519], ["Ga", 0.0025, 0.336, 0.0528], ["N", 0.0, 0.5, 0.0651], ["N", 0.1667, 0.8333, 0.0651], ["N", 0.0, 0.0, 0.0651], ["N", 0.1667, 0.3333, 0.0651], ["N", 0.3333, 0.6667, 0.0651], ["N", 0.3333, 0.1667, 0.0651], ["N", 0.5, 0.5, 0.0651], ["N", 0.6667, 0.8333, 0.0651], ["N", 0.5, 0.0, 0.0651], ["N", 0.6667, 0.3333, 0.0651], ["N", 0.8333, 0.6667, 0.0651], ["N", 0.8333, 0.1667, 0.0651], ["Ga", 0.0, 0.5, 0.1044], ["Ga", 0.1667, 0.8333, 0.1044], ["Ga", 0.0, 0.0, 0.1044], ["Ga", 0.1667, 0.3333, 0.1044], ["Ga", 0.3333, 0.6667, 0.1044], ["Ga", 0.3333, 0.1667, 0.1044], ["Ga", 0.5, 0.5, 0.1044], ["Ga", 0.6667, 0.8333, 0.1044], ["Ga", 0.5, 0.0, 0.1044], ["Ga", 0.6667, 0.3333, 0.1044], ["Ga", 0.8333, 0.6667, 0.1044], ["Ga", 0.8333, 0.1667, 0.1044], ["N", 0.1667, 0.6667, 0.1173], ["N", 0.3333, 1.0, 0.1173], ["N", 0.1667, 0.1667, 0.1173], ["N", 0.3333, 0.5, 0.1173], ["N", 0.5, 0.8333, 0.1173], ["N", 0.5, 0.3333, 0.1173], ["N", 0.6667, 0.6667, 0.1173], ["N", 0.8333, 1.0, 0.1173], ["N", 0.6667, 0.1667, 0.1173], ["N", 0.8333, 0.5, 0.1173], ["N", 0.0, 0.8333, 0.1173], ["N", 1.0, 0.3333, 0.1173], ["Ga", 0.1667, 0.6667, 0.1566], ["Ga", 0.3333, 1.0, 0.1566], ["Ga", 0.1667, 0.1667, 0.1566], ["Ga", 0.3333, 0.5, 0.1566], ["Ga", 0.5, 0.8333, 0.1566], ["Ga", 0.5, 0.3333, 0.1566], ["Ga", 0.6667, 0.6667, 0.1566], ["Ga", 0.8333, 1.0, 0.1566], ["Ga", 0.6667, 0.1667, 0.1566], ["Ga", 0.8333, 0.5, 0.1566], ["Ga", 0.0, 0.8333, 0.1566], ["Ga", 1.0, 0.3333, 0.1566], ["N", 0.0, 0.5, 0.1695], ["N", 0.1667, 0.8333, 0.1695], ["N", 0.0, 0.0, 0.1695], ["N", 0.1667, 0.3333, 0.1695], ["N", 0.3333, 0.6667, 0.1695], ["N", 0.3333, 0.1667, 0.1695], ["N", 0.5, 0.5, 0.1695], ["N", 0.6667, 0.8333, 0.1695], ["N", 0.5, 0.0, 0.1695], ["N", 0.6667, 0.3333, 0.1695], ["N", 0.8333, 0.6667, 0.1695], ["N", 0.8333, 0.1667, 0.1695], ["Ga", 0.0, 0.5, 0.2088], ["Ga", 0.1667, 0.8333, 0.2088], ["Ga", 0.0, 0.0, 0.2088], ["Ga", 0.1667, 0.3333, 0.2088], ["Ga", 0.3333, 0.6667, 0.2088], ["Ga", 0.3333, 0.1667, 0.2088], ["Ga", 0.5, 0.5, 0.2088], ["Ga", 0.6667, 0.8333, 0.2088], ["Ga", 0.5, 0.0, 0.2088], ["Ga", 0.6667, 0.3333, 0.2088], ["Ga", 0.8333, 0.6667, 0.2088], ["Ga", 0.8333, 0.1667, 0.2088], ["N", 0.1667, 0.6667, 0.2217], ["N", 0.3333, 1.0, 0.2217], ["N", 0.1667, 0.1667, 0.2217], ["N", 0.3333, 0.5, 0.2217], ["N", 0.5, 0.8333, 0.2217], ["N", 0.5, 0.3333, 0.2217], ["N", 0.6667, 0.6667, 0.2217], ["N", 0.8333, 1.0, 0.2217], ["N", 0.6667, 0.1667, 0.2217], ["N", 0.8333, 0.5, 0.2217], ["N", 0.0, 0.8333, 0.2217], ["N", 1.0, 0.3333, 0.2217], ["H", 0.3333, 1.0, 0.2422], ["H", 0.1667, 0.1667, 0.2422], ["H", 0.3333, 0.5, 0.2422], ["H", 0.5, 0.8333, 0.2422], ["H", 0.6667, 0.6667, 0.2422], ["H", 0.6667, 0.1667, 0.2422], ["H", 0.8333, 0.5, 0.2422], ["H", 0.0, 0.8333, 0.2422], ["H", 1.0, 0.3333, 0.2422], ["O", 0.6301, 0.2732, 0.5986], ["Sr", 0.685, 0.5111, 0.7398], ["O", 0.5919, 0.6577, 0.863], ["O", 0.3727, 0.8024, 0.9102], ["O", 0.3554, 0.9395, 0.683], ["O", 0.3171, 0.5977, 0.6599], ["O", 0.9696, 0.1069, 0.8407], ["O", 0.7206, 0.424, 0.6427], ["O", 0.0002, 0.4881, 0.7077], ["O", 0.6987, 0.736, 0.7479], ["O", 0.4573, 0.2109, 0.6552], ["O", 0.6677, 0.9809, 0.9139], ["O", 0.0321, 0.9569, 0.7194], ["Hf", 0.1507, 0.1943, 0.94], ["Sr", 0.2894, 0.9705, 0.9237], ["Sr", 0.3272, 0.2123, 0.7969], ["O", 0.3148, 0.1559, 0.7506], ["O", 0.6599, 0.8638, 0.5978], ["Sr", 0.5637, 0.8525, 0.8732], ["O", 0.1391, 0.823, 0.6047], ["O", 0.1984, 0.3536, 0.9663], ["Sr", 0.1724, 0.4944, 0.9339], ["O", 0.4408, 0.3852, 0.8583], ["O", 0.3565, 0.6837, 0.9627], ["Sr", 0.9086, 0.7236, 0.6263], ["Sr", 0.1456, 0.8937, 0.758], ["Hf", 0.7942, 0.2869, 0.6233], ["Sr", 0.9024, 0.0219, 0.7486], ["Sr", 0.5051, 0.6643, 0.6252], ["O", 0.6454, 0.3171, 0.9624], ["O", 0.9009, 0.5713, 0.7584], ["Hf", 0.4484, 0.5091, 0.8906], ["Hf", 0.9345, 0.9473, 0.8189], ["O", 0.7786, 0.7291, 0.8204], ["Hf", 0.2295, 0.8897, 0.839], ["O", 0.935, 0.075, 0.6573], ["O", 0.1796, 0.8124, 0.8023], ["Sr", 0.1443, 0.5638, 0.6258], ["O", 0.5784, 0.5144, 0.7943], ["Hf", 0.521, 0.3419, 0.6216], ["O", 0.3495, 0.7287, 0.6007], ["Sr", 0.552, 0.2476, 0.8664], ["O", 0.9989, 0.2254, 0.9258], ["Hf", 0.511, 0.832, 0.9387], ["O", 0.2538, 0.3806, 0.7955], ["O", 0.0788, 0.6326, 0.8497], ["Sr", 0.0166, 0.2628, 0.7989], ["Hf", 0.5866, 0.3853, 0.6791], ["O", 0.3249, 0.1714, 0.9607], ["Sr", 0.2824, 0.3758, 0.7473], ["O", 0.209, 0.6885, 0.7452], ["Sr", 0.272, 0.6315, 0.8069], ["Sr", 0.2664, 0.1072, 0.703], ["O", 0.9285, 0.4639, 0.5999], ["Sr", 0.6028, 0.0685, 0.6852], ["O", 0.7308, 0.4693, 0.8456], ["O", 0.4652, 0.3907, 0.7074], ["O", 0.609, 0.4842, 0.9128], ["O", 0.8192, 0.6396, 0.9669], ["Hf", 0.2156, 0.6872, 0.88], ["O", 0.9677, 0.9885, 0.6041], ["O", 0.2898, 0.5455, 0.8854], ["O", 0.3444, 0.186, 0.6036], ["Sr", 0.1499, 0.2004, 0.6323], ["Hf", 0.4956, 0.3161, 0.9385], ["O", 0.045, 0.8936, 0.8441], ["Hf", 0.3582, 0.4753, 0.6826], ["O", 0.5545, 0.5054, 0.5983], ["O", 0.0094, 0.0304, 0.9632], ["O", 0.0277, 0.3059, 0.7463], ["O", 0.5491, 0.6876, 0.9162], ["Hf", 0.6084, 0.5372, 0.8346], ["O", 0.5255, 0.4917, 0.9635], ["Sr", 0.9343, 0.5998, 0.8085], ["O", 0.0335, 0.6641, 0.6597], ["Hf", 0.8885, 0.4955, 0.6778], ["O", 0.6778, 0.0844, 0.639], ["O", 0.7434, 0.8024, 0.6442], ["O", 0.4858, 0.4617, 0.6525], ["O", 0.7845, 0.9397, 0.7926], ["Sr", 0.7392, 0.1992, 0.9348], ["Hf", 0.657, 0.7317, 0.7858], ["Sr", 0.3543, 0.9637, 0.6327], ["O", 0.1243, 0.0564, 0.9106], ["O", 0.0682, 0.032, 0.7896], ["Hf", 0.9813, 0.6622, 0.9432], ["O", 0.5337, 0.9966, 0.9616], ["Hf", 0.036, 0.5081, 0.7501], ["O", 0.9829, 0.5006, 0.9624], ["Sr", 0.1781, 0.1508, 0.867], ["O", 0.9269, 0.3629, 0.6545], ["O", 0.1871, 0.3829, 0.6028], ["Sr", 0.9193, 0.6885, 0.8744], ["Sr", 0.2265, 0.6995, 0.6941], ["O", 0.1403, 0.8148, 0.9614], ["O", 0.3322, 0.3406, 0.9167], ["O", 0.7607, 0.5763, 0.6899], ["Sr", 0.9612, 0.2365, 0.6945], ["O", 0.8657, 0.7314, 0.9199], ["O", 0.5173, 0.1898, 0.913], ["Sr", 0.8751, 0.9643, 0.9207], ["O", 0.487, 0.7357, 0.7835], ["O", 0.0524, 0.6137, 0.9098], ["Hf", 0.8024, 0.9886, 0.6267], ["O", 0.2002, 0.8641, 0.8809], ["Sr", 0.5012, 0.7962, 0.7374], ["Hf", 0.6754, 0.6445, 0.9405], ["O", 0.6744, 0.8123, 0.9615], ["O", 0.1955, 0.2908, 0.6833], ["O", 0.7264, 0.9846, 0.713], ["O", 0.6996, 0.3105, 0.696], ["O", 0.3534, 0.0964, 0.8387], ["O", 0.8582, 0.1761, 0.6002], ["Sr", 0.8247, 0.8451, 0.691], ["O", 0.3678, 0.5797, 0.7153], ["O", 0.3586, 0.8033, 0.8489], ["O", 0.04, 0.4799, 0.7903]]}, "definitions": "The barrier for holes is the channel's valence edge less the insulator's, and that for electrons is the insulator's conduction edge less the channel's. By our own rule, the glass's valence edge passes over one filled level for every 20 anions, which in oxides usually puts it 0.2 to 0.7 eV under the highest, and with nitrogen can put it further. Its conduction edge passes over up to as many empty levels that are spread over fewer than ten atoms.", "run_times": ["r²SCAN and HSE06 on the channel's crystal (4 atoms): 11 s on 16 vCPUs (Intel Xeon).", "melt, quench and vibrations of the glass with PET-MAD, 6 runs (101 atoms): 1,459 to 1,551 s each on 4 vCPUs (AMD EPYC).", "r²SCAN relaxation of the glass in the DFT code, 6 runs (101 atoms): 190 to 636 s each on 16 vCPUs (AMD EPYC, Intel Xeon).", "levels of the glass in the DFT code, once with HSE06 and twice with dielectric-dependent PBE0, 6 runs (101 atoms): 449 to 887 s each on 16 vCPUs (AMD EPYC, Intel Xeon).", "melt and quench of the insulator on the channel with PET-MAD, 10 runs (285 atoms): 770 to 1,426 s each on 16 vCPUs (AMD EPYC, Intel Xeon).", "r²SCAN relaxation of the stack in the DFT code, 10 runs (375 atoms): 594 to 1,557 s each on 16 vCPUs (AMD EPYC, Intel Xeon)."]}